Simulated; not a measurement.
{"formula": "Na2S", "space_group": "Fm-3m", "property": "band gap", "method": {"name": "HSE06, without phonons or spin–orbit coupling, but for the values that name the coupling", "program": "dft", "known_error": "In our tests on 150 semiconductors to which it gave 1 to 4 eV, HSE06 missed the measured gap by 0.3 eV on average, and was up to about 1 eV too narrow in ionic ones."}, "caution": "The crystal's structure or ground state is in some doubt; see the notes after the results.", "values": {"band_gap_eV": 3.53, "gap_type": "direct", "valence_top_at": "Γ", "conduction_bottom_at": "Γ", "least_direct_gap_eV": 3.53, "band_gap_with_spin_orbit_eV": 3.51}, "structure": {"cell": {"a": 6.509}, "sites": [["Na", "8c", 0.25, 0.25, 0.25], ["S", "4a", 0, 0, 0]], "relaxed_in": "r²SCAN", "starting_structure": "a measured one from the Crystallography Open Database"}, "ground_state": {"method": "r²SCAN", "program": "dft", "energy_above_hull_meV_per_atom": 0, "band_gap_eV": 3.09, "magnetic_order": "none"}, "notes_on_the_results": {"notes": ["The gap with spin–orbit coupling is HSE06's, less the 0.02 eV that the coupling takes from the gap in r²SCAN on this structure.", "The remaining notes are on the crystal's structure and ground state.", "Learned potentials relaxed some other structures of this formula and put them higher, and DFT didn't calculate them, so one may still be lower."]}, "run_times": {"this_property": ["HSE06 single point with band energies (3 atoms, 4×4×4 k-mesh, bands at 1 k-point): 3 s on 16 vCPUs (AMD EPYC).", "r²SCAN+SOC single point with band energies (3 atoms, 5×5×5 k-mesh, with a search for the band edges over many further k-points): 4 s on 4 vCPUs (AMD EPYC).", "Together these used 64 vCPU-seconds.", "Of these, the runs added for a study of the band edges with spin–orbit coupling (methods run: r²SCAN+SOC) used 16 vCPU-seconds.", "A calculation may also rest on runs that weren't added for it."]}}